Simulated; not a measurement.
{"material": "amorphous Ta₀.₆Hf₀.₄O₂.₃ on 4H-SiC", "family": "amorphous insulators on GaN and silicon carbide", "design": {"channel": "4H-SiC", "host": "Ta", "guest": "Hf", "share": 0.4, "nitrogen": 0}, "what": "one periodic stack of amorphous Ta₀.₆Hf₀.₄O₂.₃ and 4H-SiC(0001), with two interfaces", "formula": "Hf12Ta18C120H24O81Si120", "method": "Quenched from the melt with the learned potential PET-MAD, and partly relaxed in r²SCAN with the channel's inner planes held. The barriers use this stack's line-up, HSE06 edges for the channel, and dielectric-dependent PBE0 edges for the vibrating glass. The channel is two mirrored halves, whose backs are capped with hydrogen and face each other across a gap.", "check_against_measurements": {"summary": "Barriers for holes were compared with 18 photoemission values from three groups, mostly of simple oxides on GaN. A change of insulator within one group's values was 0.63 eV off, against 1.03 eV for predicting no change, but among the metal oxides alone it was hardly better than predicting no change. Barriers for electrons failed the same check (1.6 eV off, no better than no change), and oxynitrides, the interface's own dipole and the other properties are unchecked.", "properties": {"barrier for holes": {"bar": "missed, with an error in a change of 0.63 eV, where 0.5 was allowed and predicting no change gives 1.03", "least_change_taken_as_resolved": "0.65 eV"}}, "failed": {"barrier for electrons": "an error in a change of 1.63 eV, against a bar of 0.50 and 1.60 for predicting no change"}}, "known_limit": "Against 12 measured cases on GaN and SiC, ten of this method's conduction edges were within about 0.8 eV, as often high as low. MgO's was about 3 eV too low, and that of an oxide of Al and Ti 1.5 eV too high. So a change in the barrier for electrons between insulators was no better than predicting none.", "caveats": ["By our own rule, a cell is partly crystallised if its cations' strongest Bragg peak is over half a perfect crystal's. Glassy ones have 0.15 to 0.4 of it, and some lie between.", "The hybrid's gaps of these glasses can miss those of real films by about 2 eV either way. Silica's is 9.9 eV against a measured 8.9 (Afanas'ev and Stesmans, 2000), and MgO's barriers on GaN are 2.3 eV for holes and 0.1 for electrons, against a measured 1.2 and 2.8 (Supardan and colleagues, 2019)."], "quench_ps": 13.8, "partly_crystallised": false, "strongest_bragg_peak_of_the_cations": 0.212, "barriers_ev": {"electrons": -0.028, "holes": 2.528}, "r2scan_gap_at_one_k_point_ev": 1.744, "largest_force_left_ev_angstrom": 0.078, "structure_from_learned_potential": {"lattice_angstrom": [[9.228, 5.328, 0.0], [-9.228, 5.328, 0.0], [0.0, 0.0, 44.856]], "sites_fractional": [["Si", 0.003, 0.5015, 0.6108], ["Si", 0.1644, 0.8291, 0.6118], ["Si", 0.0007, 0.0006, 0.6108], ["Si", 0.1659, 0.3325, 0.6109], ["Si", 0.3297, 0.6677, 0.6121], ["Si", 0.3376, 0.1711, 0.6105], ["Si", 0.5032, 0.5009, 0.6104], ["Si", 0.6683, 0.8331, 0.6118], ["Si", 0.5001, 0.9999, 0.6118], ["Si", 0.6677, 0.3343, 0.6097], ["Si", 0.8358, 0.6711, 0.6115], ["Si", 0.8374, 0.1718, 0.6115], ["C", 0.1664, 0.6665, 0.5961], ["C", 0.3332, 0.9997, 0.5982], ["C", 0.1682, 0.1666, 0.597], ["C", 0.3344, 0.5014, 0.5982], ["C", 0.5005, 0.8333, 0.5983], ["C", 0.5027, 0.3352, 0.5956], ["C", 0.6682, 0.6682, 0.5968], ["C", 0.8337, 0.0023, 0.5974], ["C", 0.6675, 0.1663, 0.5975], ["C", 0.8353, 0.5026, 0.5975], ["C", 0.0017, 0.8352, 0.5969], ["C", 0.0014, 0.3353, 0.5962], ["Si", 0.1665, 0.6664, 0.5547], ["Si", 0.3331, 0.9996, 0.5554], ["Si", 0.1668, 0.1664, 0.5549], ["Si", 0.3333, 0.5004, 0.5554], ["Si", 0.5, 0.8332, 0.5555], ["Si", 0.5005, 0.3337, 0.5543], ["Si", 0.667, 0.667, 0.5549], ["Si", 0.8332, 0.0004, 0.5552], ["Si", 0.6667, 0.1662, 0.5551], ["Si", 0.8338, 0.5009, 0.5551], ["Si", 0.0004, 0.8336, 0.555], ["Si", 0.0002, 0.3337, 0.5547], ["C", 0.1667, 0.5, 0.5409], ["C", 0.3333, 0.8333, 0.5409], ["C", 0.1667, 1.0, 0.5409], ["C", 0.3333, 0.3333, 0.5409], ["C", 0.5, 0.6667, 0.5409], ["C", 0.5, 0.1667, 0.5409], ["C", 0.6667, 0.5, 0.5409], ["C", 0.8333, 0.8333, 0.5409], ["C", 0.6667, 1.0, 0.5409], ["C", 0.8333, 0.3333, 0.5409], ["C", 0.0, 0.6667, 0.5409], ["C", 0.0, 0.1667, 0.5409], ["Si", 0.1667, 0.5, 0.4987], ["Si", 0.3333, 0.8333, 0.4987], ["Si", 0.1667, 1.0, 0.4987], ["Si", 0.3333, 0.3333, 0.4987], ["Si", 0.5, 0.6667, 0.4987], ["Si", 0.5, 0.1667, 0.4987], ["Si", 0.6667, 0.5, 0.4987], ["Si", 0.8333, 0.8333, 0.4987], ["Si", 0.6667, 1.0, 0.4987], ["Si", 0.8333, 0.3333, 0.4987], ["Si", 0.0, 0.6667, 0.4987], ["Si", 0.0, 0.1667, 0.4987], ["C", 0.1667, 0.6667, 0.4846], ["C", 0.3333, 0.0, 0.4846], ["C", 0.1667, 0.1667, 0.4846], ["C", 0.3333, 0.5, 0.4846], ["C", 0.5, 0.8333, 0.4846], ["C", 0.5, 0.3333, 0.4846], ["C", 0.6667, 0.6667, 0.4846], ["C", 0.8333, 0.0, 0.4846], ["C", 0.6667, 0.1667, 0.4846], ["C", 0.8333, 0.5, 0.4846], ["C", 0.0, 0.8333, 0.4846], ["C", 0.0, 0.3333, 0.4846], ["Si", 0.1667, 0.6667, 0.4425], ["Si", 0.3333, 0.0, 0.4425], ["Si", 0.1667, 0.1667, 0.4425], ["Si", 0.3333, 0.5, 0.4425], ["Si", 0.5, 0.8333, 0.4425], ["Si", 0.5, 0.3333, 0.4425], ["Si", 0.6667, 0.6667, 0.4425], ["Si", 0.8333, 0.0, 0.4425], ["Si", 0.6667, 0.1667, 0.4425], ["Si", 0.8333, 0.5, 0.4425], ["Si", 0.0, 0.8333, 0.4425], ["Si", 0.0, 0.3333, 0.4425], ["C", 1.0, 0.5, 0.4286], ["C", 0.1667, 0.8333, 0.4286], ["C", 0.0, 0.0, 0.4286], ["C", 0.1667, 0.3333, 0.4286], ["C", 0.3333, 0.6667, 0.4286], ["C", 0.3333, 0.1667, 0.4286], ["C", 0.5, 0.5, 0.4286], ["C", 0.6667, 0.8333, 0.4286], ["C", 0.5, 1.0, 0.4286], ["C", 0.6667, 0.3333, 0.4286], ["C", 0.8333, 0.6667, 0.4286], ["C", 0.8333, 0.1667, 0.4286], ["Si", 1.0, 0.5, 0.3864], ["Si", 0.1667, 0.8333, 0.3864], ["Si", 0.0, 0.0, 0.3864], ["Si", 0.1667, 0.3333, 0.3864], ["Si", 0.3333, 0.6667, 0.3864], ["Si", 0.3333, 0.1667, 0.3864], ["Si", 0.5, 0.5, 0.3864], ["Si", 0.6667, 0.8333, 0.3864], ["Si", 0.5, 1.0, 0.3864], ["Si", 0.6667, 0.3333, 0.3864], ["Si", 0.8333, 0.6667, 0.3864], ["Si", 0.8333, 0.1667, 0.3864], ["C", 0.1667, 0.6667, 0.3723], ["C", 0.3333, 0.0, 0.3723], ["C", 0.1667, 0.1667, 0.3723], ["C", 0.3333, 0.5, 0.3723], ["C", 0.5, 0.8333, 0.3723], ["C", 0.5, 0.3333, 0.3723], ["C", 0.6667, 0.6667, 0.3723], ["C", 0.8333, 0.0, 0.3723], ["C", 0.6667, 0.1667, 0.3723], ["C", 0.8333, 0.5, 0.3723], ["C", 0.0, 0.8333, 0.3723], ["C", 0.0, 0.3333, 0.3723], ["H", 0.1667, 0.6667, 0.3485], ["H", 0.3333, 0.0, 0.3485], ["H", 0.1667, 0.1667, 0.3485], ["H", 0.3333, 0.5, 0.3485], ["H", 0.5, 0.8333, 0.3485], ["H", 0.5, 0.3333, 0.3485], ["H", 0.6667, 0.6667, 0.3485], ["H", 0.8333, 0.0, 0.3485], ["H", 0.6667, 0.1667, 0.3485], ["H", 0.8333, 0.5, 0.3485], ["H", 0.0, 0.8333, 0.3485], ["H", 0.0, 0.3333, 0.3485], ["Si", 0.9967, 0.4993, 0.0014], ["Si", 0.1624, 0.8262, 0.9997], ["Si", 0.9996, 0.9991, 0.0011], ["Si", 0.163, 0.327, 0.0005], ["Si", 0.3298, 0.6629, 0.0014], ["Si", 0.3258, 0.1605, 0.9998], ["Si", 0.4906, 0.4961, 0.9992], ["Si", 0.6603, 0.8307, 0.0005], ["Si", 0.4961, 0.9955, 0.999], ["Si", 0.6627, 0.3328, 0.0006], ["Si", 0.8294, 0.6745, 0.9973], ["Si", 0.8321, 0.1686, 1.0], ["C", 0.1639, 0.6635, 0.0149], ["C", 0.3297, 0.9956, 0.0131], ["C", 0.1636, 0.1638, 0.0153], ["C", 0.3271, 0.4957, 0.0148], ["C", 0.496, 0.831, 0.0147], ["C", 0.4947, 0.3301, 0.013], ["C", 0.6604, 0.6636, 0.0134], ["C", 0.8303, 0.999, 0.0134], ["C", 0.6632, 0.1649, 0.0136], ["C", 0.8294, 0.5032, 0.0131], ["C", 0.9986, 0.8319, 0.0138], ["C", 0.9982, 0.3323, 0.0143], ["Si", 0.1663, 0.6663, 0.0565], ["Si", 0.3326, 0.9991, 0.0556], ["Si", 0.1663, 0.1662, 0.0566], ["Si", 0.3323, 0.4993, 0.0563], ["Si", 0.4994, 0.833, 0.0563], ["Si", 0.499, 0.3329, 0.0557], ["Si", 0.6656, 0.6658, 0.0556], ["Si", 0.8327, 1.0, 0.0559], ["Si", 0.6659, 0.1661, 0.0559], ["Si", 0.8325, 0.5013, 0.0556], ["Si", 0.9998, 0.8328, 0.0559], ["Si", 0.9999, 0.3332, 0.0563], ["C", 0.1667, 0.5, 0.07], ["C", 0.3333, 0.8333, 0.07], ["C", 0.1667, 1.0, 0.07], ["C", 0.3333, 0.3333, 0.07], ["C", 0.5, 0.6667, 0.07], ["C", 0.5, 0.1667, 0.07], ["C", 0.6667, 0.5, 0.07], ["C", 0.8333, 0.8333, 0.07], ["C", 0.6667, 1.0, 0.07], ["C", 0.8333, 0.3333, 0.07], ["C", 0.0, 0.6667, 0.07], ["C", 0.0, 0.1667, 0.07], ["Si", 0.1667, 0.5, 0.1123], ["Si", 0.3333, 0.8333, 0.1123], ["Si", 0.1667, 1.0, 0.1123], ["Si", 0.3333, 0.3333, 0.1123], ["Si", 0.5, 0.6667, 0.1123], ["Si", 0.5, 0.1667, 0.1123], ["Si", 0.6667, 0.5, 0.1123], ["Si", 0.8333, 0.8333, 0.1123], ["Si", 0.6667, 1.0, 0.1123], ["Si", 0.8333, 0.3333, 0.1123], ["Si", 0.0, 0.6667, 0.1123], ["Si", 0.0, 0.1667, 0.1123], ["C", 0.1667, 0.6667, 0.1263], ["C", 0.3333, 0.0, 0.1263], ["C", 0.1667, 0.1667, 0.1263], ["C", 0.3333, 0.5, 0.1263], ["C", 0.5, 0.8333, 0.1263], ["C", 0.5, 0.3333, 0.1263], ["C", 0.6667, 0.6667, 0.1263], ["C", 0.8333, 0.0, 0.1263], ["C", 0.6667, 0.1667, 0.1263], ["C", 0.8333, 0.5, 0.1263], ["C", 0.0, 0.8333, 0.1263], ["C", 0.0, 0.3333, 0.1263], ["Si", 0.1667, 0.6667, 0.1684], ["Si", 0.3333, 0.0, 0.1684], ["Si", 0.1667, 0.1667, 0.1684], ["Si", 0.3333, 0.5, 0.1684], ["Si", 0.5, 0.8333, 0.1684], ["Si", 0.5, 0.3333, 0.1684], ["Si", 0.6667, 0.6667, 0.1684], ["Si", 0.8333, 0.0, 0.1684], ["Si", 0.6667, 0.1667, 0.1684], ["Si", 0.8333, 0.5, 0.1684], ["Si", 0.0, 0.8333, 0.1684], ["Si", 0.0, 0.3333, 0.1684], ["C", 1.0, 0.5, 0.1823], ["C", 0.1667, 0.8333, 0.1823], ["C", 0.0, 0.0, 0.1823], ["C", 0.1667, 0.3333, 0.1823], ["C", 0.3333, 0.6667, 0.1823], ["C", 0.3333, 0.1667, 0.1823], ["C", 0.5, 0.5, 0.1823], ["C", 0.6667, 0.8333, 0.1823], ["C", 0.5, 1.0, 0.1823], ["C", 0.6667, 0.3333, 0.1823], ["C", 0.8333, 0.6667, 0.1823], ["C", 0.8333, 0.1667, 0.1823], ["Si", 1.0, 0.5, 0.2245], ["Si", 0.1667, 0.8333, 0.2245], ["Si", 0.0, 0.0, 0.2245], ["Si", 0.1667, 0.3333, 0.2245], ["Si", 0.3333, 0.6667, 0.2245], ["Si", 0.3333, 0.1667, 0.2245], ["Si", 0.5, 0.5, 0.2245], ["Si", 0.6667, 0.8333, 0.2245], ["Si", 0.5, 1.0, 0.2245], ["Si", 0.6667, 0.3333, 0.2245], ["Si", 0.8333, 0.6667, 0.2245], ["Si", 0.8333, 0.1667, 0.2245], ["C", 0.1667, 0.6667, 0.2386], ["C", 0.3333, 0.0, 0.2386], ["C", 0.1667, 0.1667, 0.2386], ["C", 0.3333, 0.5, 0.2386], ["C", 0.5, 0.8333, 0.2386], ["C", 0.5, 0.3333, 0.2386], ["C", 0.6667, 0.6667, 0.2386], ["C", 0.8333, 0.0, 0.2386], ["C", 0.6667, 0.1667, 0.2386], ["C", 0.8333, 0.5, 0.2386], ["C", 0.0, 0.8333, 0.2386], ["C", 0.0, 0.3333, 0.2386], ["H", 0.1667, 0.6667, 0.2624], ["H", 0.3333, 0.0, 0.2624], ["H", 0.1667, 0.1667, 0.2624], ["H", 0.3333, 0.5, 0.2624], ["H", 0.5, 0.8333, 0.2624], ["H", 0.5, 0.3333, 0.2624], ["H", 0.6667, 0.6667, 0.2624], ["H", 0.8333, 0.0, 0.2624], ["H", 0.6667, 0.1667, 0.2624], ["H", 0.8333, 0.5, 0.2624], ["H", 0.0, 0.8333, 0.2624], ["H", 0.0, 0.3333, 0.2624], ["O", 0.9828, 0.5777, 0.6992], ["O", 0.9829, 0.3081, 0.6996], ["Hf", 0.1204, 0.0061, 0.782], ["Ta", 0.4424, 0.0789, 0.7758], ["O", 0.0386, 0.2602, 0.854], ["Hf", 0.5916, 0.3208, 0.8424], ["O", 0.2662, 0.3163, 0.9119], ["O", 0.6785, 0.9415, 0.9113], ["O", 0.7439, 0.6182, 0.7598], ["O", 0.9902, 0.0379, 0.9127], ["O", 0.3134, 0.3761, 0.7558], ["Ta", 0.5014, 0.0069, 0.6902], ["O", 0.2682, 0.7001, 0.821], ["O", 0.8538, 0.1941, 0.6479], ["O", 0.3954, 0.8859, 0.7728], ["O", 0.2636, 0.0675, 0.9061], ["O", 0.6807, 0.8279, 0.6482], ["O", 0.6812, 0.6753, 0.7008], ["O", 0.8627, 0.0026, 0.6942], ["Ta", 0.2806, 0.0503, 0.8653], ["O", 0.0443, 0.7549, 0.9061], ["O", 0.6701, 0.3313, 0.9634], ["O", 0.8898, 0.4693, 0.8065], ["O", 0.1502, 0.5215, 0.7589], ["O", 0.8409, 0.1942, 0.9634], ["Hf", 0.1129, 0.3243, 0.7702], ["O", 0.4981, 0.9985, 0.6487], ["Hf", 0.9562, 0.0474, 0.8356], ["Ta", 0.8652, 0.6312, 0.8844], ["Ta", 0.1082, 0.6573, 0.9316], ["O", 0.1515, 0.5011, 0.9223], ["O", 0.152, 0.7945, 0.9635], ["O", 0.8424, 0.6939, 0.6476], ["Hf", 0.4915, 0.8317, 0.9338], ["O", 0.9898, 0.4982, 0.9649], ["O", 0.2303, 0.8595, 0.86], ["O", 0.8979, 0.5012, 0.9155], ["Ta", 0.8272, 0.8309, 0.6752], ["Ta", 0.2913, 0.7167, 0.8625], ["O", 0.3123, 0.672, 0.6479], ["O", 0.5086, 0.6378, 0.7527], ["O", 0.2815, 0.0405, 0.7504], ["Ta", 0.2572, 0.3708, 0.8381], ["O", 0.9223, 0.891, 0.803], ["Hf", 0.8611, 0.6615, 0.8013], ["Hf", 0.8215, 0.8678, 0.9334], ["O", 0.7758, 0.2676, 0.8511], ["O", 0.5376, 0.8602, 0.7038], ["Ta", 0.1678, 0.1378, 0.933], ["O", 0.1536, 0.8038, 0.6475], ["Ta", 0.8226, 0.6044, 0.7195], ["O", 0.1295, 0.1845, 0.8072], ["O", 0.5144, 0.4911, 0.6467], ["O", 0.438, 0.1682, 0.6996], ["Ta", 0.5164, 0.4869, 0.7742], ["Ta", 0.8081, 0.3247, 0.9391], ["Hf", 0.211, 0.7011, 0.7799], ["O", 0.4816, 0.8539, 0.8659], ["Ta", 0.7648, 0.2988, 0.7721], ["O", 0.395, 0.4708, 0.8083], ["Hf", 0.6554, 0.0545, 0.8744], ["O", 0.3315, 0.6604, 0.9646], ["O", 0.684, 0.1681, 0.6946], ["O", 0.6923, 0.4536, 0.8747], ["O", 0.0027, 0.0054, 0.9645], ["O", 0.6435, 0.4964, 0.81], ["O", 0.1636, 0.1726, 0.6952], ["O", 0.7671, 0.0018, 0.8485], ["O", 0.6076, 0.2185, 0.8036], ["O", 0.6555, 0.8352, 0.9637], ["O", 0.8922, 0.232, 0.7784], ["Hf", 0.3035, 0.2198, 0.7269], ["O", 0.3003, 0.1465, 0.964], ["O", 0.2998, 0.5278, 0.8622], ["O", 0.3708, 0.2746, 0.8506], ["O", 0.6677, 0.3327, 0.6466], ["O", 0.0492, 0.5502, 0.8638], ["O", 0.8993, 0.6943, 0.8447], ["O", 0.4939, 0.9776, 0.963], ["O", 0.29, 0.859, 0.6981], ["O", 0.8359, 0.4494, 0.7456], ["O", 0.4343, 0.4166, 0.7024], ["O", 0.6159, 0.1387, 0.7517], ["O", 0.2958, 0.7686, 0.9106], ["O", 0.779, 0.7272, 0.9005], ["Ta", 0.9677, 0.3955, 0.8386], ["Ta", 0.1787, 0.6821, 0.6783], ["O", 0.3637, 0.1981, 0.6464], ["O", 0.4623, 0.6422, 0.9163], ["O", 0.8301, 0.712, 0.9621], ["O", 0.0928, 0.016, 0.8575], ["O", 0.7029, 0.4405, 0.695], ["Ta", 0.3145, 0.4843, 0.9351], ["Hf", 0.8457, 0.3591, 0.6786], ["Hf", 0.4727, 0.6483, 0.7099], ["O", 0.4951, 0.1205, 0.8627], ["O", 0.4602, 0.4877, 0.9637], ["O", 0.1491, 0.3137, 0.6466], ["O", 0.1269, 0.4202, 0.8117], ["O", 0.0631, 0.7681, 0.7803], ["Ta", 0.0141, 0.1805, 0.6763], ["O", 0.3048, 0.0553, 0.8078], ["O", 0.2703, 0.5984, 0.7018], ["O", 0.0946, 0.1278, 0.7521], ["Ta", 0.509, 0.3414, 0.6725], ["O", 0.7109, 0.2017, 0.909], ["O", 0.9439, 0.7947, 0.7068], ["O", 0.004, 0.4994, 0.6475], ["O", 0.5007, 0.3088, 0.7611], ["O", 0.9872, 0.9985, 0.6475], ["O", 0.1662, 0.3118, 0.9639]]}, "structure_after_r2scan": {"lattice_angstrom": [[9.228, 5.328, 0.0], [-9.228, 5.328, 0.0], [0.0, 0.0, 44.856]], "sites_fractional": [["Si", 0.0033, 0.4998, 0.6104], ["Si", 0.1648, 0.8277, 0.6115], ["Si", 0.0003, 0.999, 0.6107], ["Si", 0.1661, 0.3305, 0.6108], ["Si", 0.3297, 0.6654, 0.6114], ["Si", 0.338, 0.169, 0.61], ["Si", 0.504, 0.499, 0.6098], ["Si", 0.6673, 0.8315, 0.6109], ["Si", 0.5001, 0.9976, 0.6112], ["Si", 0.669, 0.3332, 0.6089], ["Si", 0.8355, 0.6703, 0.6113], ["Si", 0.8374, 0.1699, 0.6111], ["C", 0.1665, 0.6651, 0.5958], ["C", 0.3333, 0.9981, 0.598], ["C", 0.1683, 0.165, 0.5971], ["C", 0.3345, 0.4993, 0.5981], ["C", 0.5001, 0.8315, 0.5978], ["C", 0.5031, 0.3332, 0.5952], ["C", 0.6682, 0.667, 0.5965], ["C", 0.8336, 0.0007, 0.5973], ["C", 0.6676, 0.1647, 0.5973], ["C", 0.8358, 0.5021, 0.5974], ["C", 0.002, 0.8342, 0.597], ["C", 0.0019, 0.3337, 0.5962], ["Si", 0.1664, 0.6661, 0.5546], ["Si", 0.333, 0.9993, 0.5553], ["Si", 0.1667, 0.166, 0.5549], ["Si", 0.3332, 0.4999, 0.5553], ["Si", 0.4999, 0.8328, 0.5552], ["Si", 0.5005, 0.3333, 0.5541], ["Si", 0.667, 0.6668, 0.5548], ["Si", 0.8333, 0.0002, 0.5551], ["Si", 0.6667, 0.1658, 0.5549], ["Si", 0.834, 0.501, 0.555], ["Si", 0.0005, 0.8335, 0.555], ["Si", 0.0004, 0.3334, 0.5547], ["C", 0.1667, 0.5, 0.5409], ["C", 0.3333, 0.8333, 0.5409], ["C", 0.1667, 1.0, 0.5409], ["C", 0.3333, 0.3333, 0.5409], ["C", 0.5, 0.6667, 0.5409], ["C", 0.5, 0.1667, 0.5409], ["C", 0.6667, 0.5, 0.5409], ["C", 0.8333, 0.8333, 0.5409], ["C", 0.6667, 1.0, 0.5409], ["C", 0.8333, 0.3333, 0.5409], ["C", 0.0, 0.6667, 0.5409], ["C", 0.0, 0.1667, 0.5409], ["Si", 0.1667, 0.5, 0.4987], ["Si", 0.3333, 0.8333, 0.4987], ["Si", 0.1667, 1.0, 0.4987], ["Si", 0.3333, 0.3333, 0.4987], ["Si", 0.5, 0.6667, 0.4987], ["Si", 0.5, 0.1667, 0.4987], ["Si", 0.6667, 0.5, 0.4987], ["Si", 0.8333, 0.8333, 0.4987], ["Si", 0.6667, 1.0, 0.4987], ["Si", 0.8333, 0.3333, 0.4987], ["Si", 0.0, 0.6667, 0.4987], ["Si", 0.0, 0.1667, 0.4987], ["C", 0.1667, 0.6667, 0.4846], ["C", 0.3333, 0.0, 0.4846], ["C", 0.1667, 0.1667, 0.4846], ["C", 0.3333, 0.5, 0.4846], ["C", 0.5, 0.8333, 0.4846], ["C", 0.5, 0.3333, 0.4846], ["C", 0.6667, 0.6667, 0.4846], ["C", 0.8333, 0.0, 0.4846], ["C", 0.6667, 0.1667, 0.4846], ["C", 0.8333, 0.5, 0.4846], ["C", 0.0, 0.8333, 0.4846], ["C", 0.0, 0.3333, 0.4846], ["Si", 0.1667, 0.6667, 0.4425], ["Si", 0.3333, 0.0, 0.4425], ["Si", 0.1667, 0.1667, 0.4425], ["Si", 0.3333, 0.5, 0.4425], ["Si", 0.5, 0.8333, 0.4425], ["Si", 0.5, 0.3333, 0.4425], ["Si", 0.6667, 0.6667, 0.4425], ["Si", 0.8333, 0.0, 0.4425], ["Si", 0.6667, 0.1667, 0.4425], ["Si", 0.8333, 0.5, 0.4425], ["Si", 0.0, 0.8333, 0.4425], ["Si", 0.0, 0.3333, 0.4425], ["C", 1.0, 0.5, 0.4286], ["C", 0.1667, 0.8333, 0.4286], ["C", 0.0, 0.0, 0.4286], ["C", 0.1667, 0.3333, 0.4286], ["C", 0.3333, 0.6667, 0.4286], ["C", 0.3333, 0.1667, 0.4286], ["C", 0.5, 0.5, 0.4286], ["C", 0.6667, 0.8333, 0.4286], ["C", 0.5, 1.0, 0.4286], ["C", 0.6667, 0.3333, 0.4286], ["C", 0.8333, 0.6667, 0.4286], ["C", 0.8333, 0.1667, 0.4286], ["Si", 1.0, 0.5, 0.3864], ["Si", 0.1667, 0.8333, 0.3864], ["Si", 0.0, 0.0, 0.3864], ["Si", 0.1667, 0.3333, 0.3864], ["Si", 0.3333, 0.6667, 0.3864], ["Si", 0.3333, 0.1667, 0.3864], ["Si", 0.5, 0.5, 0.3864], ["Si", 0.6667, 0.8333, 0.3864], ["Si", 0.5, 1.0, 0.3864], ["Si", 0.6667, 0.3333, 0.3864], ["Si", 0.8333, 0.6667, 0.3864], ["Si", 0.8333, 0.1667, 0.3864], ["C", 0.1667, 0.6667, 0.3723], ["C", 0.3333, 0.0, 0.3723], ["C", 0.1667, 0.1667, 0.3723], ["C", 0.3333, 0.5, 0.3723], ["C", 0.5, 0.8333, 0.3723], ["C", 0.5, 0.3333, 0.3723], ["C", 0.6667, 0.6667, 0.3723], ["C", 0.8333, 0.0, 0.3723], ["C", 0.6667, 0.1667, 0.3723], ["C", 0.8333, 0.5, 0.3723], ["C", 0.0, 0.8333, 0.3723], ["C", 0.0, 0.3333, 0.3723], ["H", 0.1667, 0.6667, 0.3485], ["H", 0.3333, 0.0, 0.3485], ["H", 0.1667, 0.1667, 0.3485], ["H", 0.3333, 0.5, 0.3485], ["H", 0.5, 0.8333, 0.3485], ["H", 0.5, 0.3333, 0.3485], ["H", 0.6667, 0.6667, 0.3485], ["H", 0.8333, 0.0, 0.3485], ["H", 0.6667, 0.1667, 0.3485], ["H", 0.8333, 0.5, 0.3485], ["H", 0.0, 0.8333, 0.3485], ["H", 0.0, 0.3333, 0.3485], ["Si", 0.0002, 0.5019, 0.0022], ["Si", 0.1647, 0.8294, 0.0005], ["Si", 0.002, 0.0019, 0.0013], ["Si", 0.1653, 0.3296, 0.0005], ["Si", 0.3323, 0.666, 0.0015], ["Si", 0.3279, 0.1627, 0.0001], ["Si", 0.4936, 0.499, 0.9994], ["Si", 0.6627, 0.8328, 0.0008], ["Si", 0.498, 0.9984, 0.9993], ["Si", 0.6648, 0.3352, 0.0007], ["Si", 0.8319, 0.6773, 0.9975], ["Si", 0.834, 0.1712, 0.0003], ["C", 0.1665, 0.6661, 0.0151], ["C", 0.3318, 0.9982, 0.0134], ["C", 0.1657, 0.1665, 0.0153], ["C", 0.3294, 0.4983, 0.0146], ["C", 0.4983, 0.8334, 0.0146], ["C", 0.4969, 0.3325, 0.0129], ["C", 0.6626, 0.6657, 0.0134], ["C", 0.8322, 0.0013, 0.0133], ["C", 0.6648, 0.1673, 0.0136], ["C", 0.8318, 0.5052, 0.013], ["C", 0.0005, 0.8344, 0.014], ["C", 0.0006, 0.3341, 0.0144], ["Si", 0.1668, 0.6665, 0.0567], ["Si", 0.333, 0.9995, 0.0558], ["Si", 0.1666, 0.1666, 0.0566], ["Si", 0.3324, 0.4995, 0.0563], ["Si", 0.4997, 0.8332, 0.0564], ["Si", 0.4994, 0.3332, 0.0557], ["Si", 0.6659, 0.666, 0.0557], ["Si", 0.833, 0.0004, 0.056], ["Si", 0.6661, 0.1664, 0.0559], ["Si", 0.8328, 0.5017, 0.0557], ["Si", 0.0, 0.8332, 0.056], ["Si", 0.0005, 0.3333, 0.0564], ["C", 0.1667, 0.5, 0.07], ["C", 0.3333, 0.8333, 0.07], ["C", 0.1667, 1.0, 0.07], ["C", 0.3333, 0.3333, 0.07], ["C", 0.5, 0.6667, 0.07], ["C", 0.5, 0.1667, 0.07], ["C", 0.6667, 0.5, 0.07], ["C", 0.8333, 0.8333, 0.07], ["C", 0.6667, 1.0, 0.07], ["C", 0.8333, 0.3333, 0.07], ["C", 0.0, 0.6667, 0.07], ["C", 0.0, 0.1667, 0.07], ["Si", 0.1667, 0.5, 0.1123], ["Si", 0.3333, 0.8333, 0.1123], ["Si", 0.1667, 1.0, 0.1123], ["Si", 0.3333, 0.3333, 0.1123], ["Si", 0.5, 0.6667, 0.1123], ["Si", 0.5, 0.1667, 0.1123], ["Si", 0.6667, 0.5, 0.1123], ["Si", 0.8333, 0.8333, 0.1123], ["Si", 0.6667, 1.0, 0.1123], ["Si", 0.8333, 0.3333, 0.1123], ["Si", 0.0, 0.6667, 0.1123], ["Si", 0.0, 0.1667, 0.1123], ["C", 0.1667, 0.6667, 0.1263], ["C", 0.3333, 0.0, 0.1263], ["C", 0.1667, 0.1667, 0.1263], ["C", 0.3333, 0.5, 0.1263], ["C", 0.5, 0.8333, 0.1263], ["C", 0.5, 0.3333, 0.1263], ["C", 0.6667, 0.6667, 0.1263], ["C", 0.8333, 0.0, 0.1263], ["C", 0.6667, 0.1667, 0.1263], ["C", 0.8333, 0.5, 0.1263], ["C", 0.0, 0.8333, 0.1263], ["C", 0.0, 0.3333, 0.1263], ["Si", 0.1667, 0.6667, 0.1684], ["Si", 0.3333, 0.0, 0.1684], ["Si", 0.1667, 0.1667, 0.1684], ["Si", 0.3333, 0.5, 0.1684], ["Si", 0.5, 0.8333, 0.1684], ["Si", 0.5, 0.3333, 0.1684], ["Si", 0.6667, 0.6667, 0.1684], ["Si", 0.8333, 0.0, 0.1684], ["Si", 0.6667, 0.1667, 0.1684], ["Si", 0.8333, 0.5, 0.1684], ["Si", 0.0, 0.8333, 0.1684], ["Si", 0.0, 0.3333, 0.1684], ["C", 1.0, 0.5, 0.1823], ["C", 0.1667, 0.8333, 0.1823], ["C", 0.0, 0.0, 0.1823], ["C", 0.1667, 0.3333, 0.1823], ["C", 0.3333, 0.6667, 0.1823], ["C", 0.3333, 0.1667, 0.1823], ["C", 0.5, 0.5, 0.1823], ["C", 0.6667, 0.8333, 0.1823], ["C", 0.5, 1.0, 0.1823], ["C", 0.6667, 0.3333, 0.1823], ["C", 0.8333, 0.6667, 0.1823], ["C", 0.8333, 0.1667, 0.1823], ["Si", 1.0, 0.5, 0.2245], ["Si", 0.1667, 0.8333, 0.2245], ["Si", 0.0, 0.0, 0.2245], ["Si", 0.1667, 0.3333, 0.2245], ["Si", 0.3333, 0.6667, 0.2245], ["Si", 0.3333, 0.1667, 0.2245], ["Si", 0.5, 0.5, 0.2245], ["Si", 0.6667, 0.8333, 0.2245], ["Si", 0.5, 1.0, 0.2245], ["Si", 0.6667, 0.3333, 0.2245], ["Si", 0.8333, 0.6667, 0.2245], ["Si", 0.8333, 0.1667, 0.2245], ["C", 0.1667, 0.6667, 0.2386], ["C", 0.3333, 0.0, 0.2386], ["C", 0.1667, 0.1667, 0.2386], ["C", 0.3333, 0.5, 0.2386], ["C", 0.5, 0.8333, 0.2386], ["C", 0.5, 0.3333, 0.2386], ["C", 0.6667, 0.6667, 0.2386], ["C", 0.8333, 0.0, 0.2386], ["C", 0.6667, 0.1667, 0.2386], ["C", 0.8333, 0.5, 0.2386], ["C", 0.0, 0.8333, 0.2386], ["C", 0.0, 0.3333, 0.2386], ["H", 0.1667, 0.6667, 0.2624], ["H", 0.3333, 0.0, 0.2624], ["H", 0.1667, 0.1667, 0.2624], ["H", 0.3333, 0.5, 0.2624], ["H", 0.5, 0.8333, 0.2624], ["H", 0.5, 0.3333, 0.2624], ["H", 0.6667, 0.6667, 0.2624], ["H", 0.8333, 0.0, 0.2624], ["H", 0.6667, 0.1667, 0.2624], ["H", 0.8333, 0.5, 0.2624], ["H", 0.0, 0.8333, 0.2624], ["H", 0.0, 0.3333, 0.2624], ["O", 0.9837, 0.5763, 0.6979], ["O", 0.9822, 0.3059, 0.6986], ["Hf", 0.1505, 0.0347, 0.7852], ["Ta", 0.4741, 0.1179, 0.7757], ["O", 0.0592, 0.2815, 0.8574], ["Hf", 0.6092, 0.3445, 0.8429], ["O", 0.2742, 0.329, 0.9115], ["O", 0.6931, 0.9573, 0.9126], ["O", 0.7605, 0.6286, 0.761], ["O", 0.0009, 0.0479, 0.9125], ["O", 0.3438, 0.4322, 0.7465], ["Ta", 0.5018, 0.9931, 0.6896], ["O", 0.2925, 0.7275, 0.8232], ["O", 0.8528, 0.1904, 0.6477], ["O", 0.4354, 0.9263, 0.7753], ["O", 0.2803, 0.0873, 0.9071], ["O", 0.6773, 0.8269, 0.6476], ["O", 0.6799, 0.6722, 0.7019], ["O", 0.8602, 0.9998, 0.6942], ["Ta", 0.3041, 0.0732, 0.8667], ["O", 0.0604, 0.7734, 0.9073], ["O", 0.6746, 0.3383, 0.9633], ["O", 0.9061, 0.4929, 0.809], ["O", 0.1972, 0.5673, 0.7636], ["O", 0.8441, 0.1999, 0.9638], ["Hf", 0.1695, 0.3716, 0.7745], ["O", 0.4982, 0.9922, 0.6482], ["Hf", 0.9716, 0.0618, 0.8376], ["Ta", 0.8846, 0.6533, 0.8851], ["Ta", 0.1181, 0.6672, 0.9326], ["O", 0.1613, 0.5121, 0.9218], ["O", 0.1577, 0.8014, 0.9643], ["O", 0.8391, 0.6927, 0.6475], ["Hf", 0.5033, 0.8444, 0.9342], ["O", 0.9999, 0.5024, 0.9653], ["O", 0.2528, 0.883, 0.8615], ["O", 0.9104, 0.5208, 0.9173], ["Ta", 0.8173, 0.8265, 0.6748], ["Ta", 0.3103, 0.7369, 0.865], ["O", 0.311, 0.6684, 0.6473], ["O", 0.5407, 0.6727, 0.757], ["O", 0.301, 0.059, 0.7523], ["Ta", 0.2646, 0.381, 0.8421], ["O", 0.9407, 0.9143, 0.8038], ["Hf", 0.8797, 0.6915, 0.8018], ["Hf", 0.8305, 0.8778, 0.9345], ["O", 0.7949, 0.2811, 0.851], ["O", 0.5343, 0.8457, 0.7031], ["Ta", 0.1758, 0.1512, 0.9338], ["O", 0.154, 0.8013, 0.6472], ["Ta", 0.831, 0.6084, 0.7188], ["O", 0.1409, 0.202, 0.8111], ["O", 0.5198, 0.4871, 0.6458], ["O", 0.4396, 0.1723, 0.6998], ["Ta", 0.5361, 0.5137, 0.7755], ["Ta", 0.8212, 0.3399, 0.9408], ["Hf", 0.2475, 0.7467, 0.7824], ["O", 0.4994, 0.8751, 0.8687], ["Ta", 0.8061, 0.3312, 0.774], ["O", 0.3716, 0.4543, 0.8038], ["Hf", 0.6754, 0.0753, 0.8756], ["O", 0.3352, 0.6662, 0.9644], ["O", 0.6792, 0.1613, 0.6941], ["O", 0.7182, 0.4714, 0.8748], ["O", 0.0081, 0.0117, 0.9646], ["O", 0.6518, 0.5287, 0.8123], ["O", 0.1607, 0.1703, 0.6974], ["O", 0.7818, 0.018, 0.8496], ["O", 0.6362, 0.2563, 0.8039], ["O", 0.6589, 0.8384, 0.9638], ["O", 0.9409, 0.2736, 0.778], ["Hf", 0.3169, 0.2367, 0.726], ["O", 0.3046, 0.1505, 0.9641], ["O", 0.3246, 0.5518, 0.8625], ["O", 0.3924, 0.3011, 0.8525], ["O", 0.6722, 0.332, 0.6461], ["O", 0.0672, 0.5776, 0.8661], ["O", 0.9177, 0.7183, 0.8456], ["O", 0.4981, 0.9843, 0.9632], ["O", 0.2915, 0.8564, 0.6977], ["O", 0.8704, 0.479, 0.7476], ["O", 0.4397, 0.4197, 0.6991], ["O", 0.6498, 0.1789, 0.7531], ["O", 0.306, 0.7812, 0.9114], ["O", 0.791, 0.7436, 0.9005], ["Ta", 0.9857, 0.4213, 0.8409], ["Ta", 0.1795, 0.6784, 0.6772], ["O", 0.3653, 0.1933, 0.646], ["O", 0.4714, 0.6534, 0.9161], ["O", 0.8345, 0.7171, 0.9622], ["O", 0.1163, 0.0374, 0.8581], ["O", 0.7072, 0.4373, 0.6963], ["Ta", 0.3252, 0.4964, 0.9353], ["Hf", 0.8455, 0.3542, 0.678], ["Hf", 0.4618, 0.6273, 0.7138], ["O", 0.517, 0.144, 0.8634], ["O", 0.4664, 0.4938, 0.9636], ["O", 0.1494, 0.3096, 0.6467], ["O", 0.1434, 0.4461, 0.8162], ["O", 0.0868, 0.7968, 0.7836], ["Ta", 0.0148, 0.1767, 0.6762], ["O", 0.3347, 0.0898, 0.8094], ["O", 0.2701, 0.5948, 0.7015], ["O", 0.1429, 0.1739, 0.7569], ["Ta", 0.5146, 0.3367, 0.671], ["O", 0.7364, 0.2242, 0.909], ["O", 0.9463, 0.7954, 0.7054], ["O", 0.0047, 0.4966, 0.6472], ["O", 0.5029, 0.3291, 0.7616], ["O", 0.9854, 0.997, 0.6476], ["O", 0.1714, 0.317, 0.9635]]}, "definitions": "The barrier for holes is the channel's valence edge less the insulator's, and that for electrons is the insulator's conduction edge less the channel's. By our own rule, the glass's valence edge passes over one filled level for every 20 anions, which in oxides usually puts it 0.2 to 0.7 eV under the highest, and with nitrogen can put it further. Its conduction edge passes over up to as many empty levels that are spread over fewer than ten atoms.", "run_times": ["r²SCAN and HSE06 on the channel's crystal (8 atoms): 8 s on 16 vCPUs (Intel Xeon).", "melt, quench and vibrations of the glass with PET-MAD, 6 runs (99 atoms): 2,014 to 2,420 s each on 4 vCPUs (AMD EPYC).", "r²SCAN relaxation of the glass in the DFT code, 6 runs (99 atoms): 110 to 450 s each on 16 vCPUs (AMD EPYC, Intel Xeon).", "levels of the glass in the DFT code, once with HSE06 and twice with dielectric-dependent PBE0, 6 runs (99 atoms): 310 to 580 s each on 16 vCPUs (AMD EPYC, Intel Xeon).", "melt and quench of the insulator on the channel with PET-MAD, 10 runs (279 atoms): 1,137 to 3,322 s each on 16 vCPUs (AMD EPYC, Intel Xeon).", "r²SCAN relaxation of the stack in the DFT code, 10 runs (375 atoms): 276 to 710 s each on 16 vCPUs (AMD EPYC, Intel Xeon)."]}